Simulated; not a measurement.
{"formula": "RbPt2S3", "space_group": "R-3m", "property": "dielectric response", "method": {"name": "r²SCAN perturbation theory, at 0 K", "program": "dft", "known_error": "In our tests against measurements, in r²SCAN, electronic permittivities over 5, in transition metals' compounds, were typically 16% too high (12 crystals), and static ones under 20 in those compounds were 13% off (10, mostly measured at room temperature)."}, "notes": ["In our tests on crystals that have gaps under 1.5 eV and no Pb or Bi, the electronic permittivity was up to 40% off.", "The indices and the reflectance, at normal incidence, hold well below the gap and above the vibrations, and the polarisability is by Clausius and Mossotti's relation. A single permittivity is a mean over directions, and the single index and the reflectance follow from the mean electronic permittivity. The principal indices are listed lowest first, and the birefringence is their spread.", "Tensors have x along a and y in the plane of a and b, and a Born tensor is that of the atom at its site's listed position, with a row for each direction of the field. An element's sites are numbered in the structure's order.", "The listed frequencies are harmonic, at Γ and transverse, with each degenerate set given once. Stability away from Γ wasn't calculated.", "The values leave out spin–orbit coupling.", "The remaining notes are on the crystal's structure and ground state.", "The gap in r²SCAN is typically 20 to 30% too narrow, by our tests.", "With spin–orbit coupling a gap in r²SCAN is usually too narrow, so it needn't be nearer the real one than the gap without."], "caution": "Some of these results are doubtful; see the notes after them.", "structure": {"cell": {"a": 7.096, "c": 20.192}, "sites": [["Rb", "6c", 0, 0, 0.194], ["Pt", "3a", 0, 0, 0], ["Pt", "9e", 0.5, 0, 0], ["S", "18h", 0.1628, 0.8372, 0.6086]], "relaxed_in": "r²SCAN", "starting_structure": "a calculated one from the Materials Cloud three-dimensional crystals database, as copied in the data set Massive Atomic Diversity"}, "values": {"static_permittivity": 10.1, "electronic_permittivity": 7.27, "ionic_permittivity": 2.82, "refractive_index": 2.7, "principal_refractive_indices": [1.903, 3.017, 3.017], "birefringence": 1.114, "reflectance_below_the_gap": 0.211, "electronic_polarisability_Å3_per_formula_unit": 23.7, "static_permittivity_tensor": [[12.5, 0, 0], [0, 12.5, 0], [0, 0, 5.31]], "electronic_permittivity_tensor": [[9.1, 0, 0], [0, 9.1, 0], [0, 0, 3.62]], "born_charges_e": [{"site": "Rb", "mean": 1.33, "tensor": [[1.12, 0, 0], [0, 1.12, 0], [0, 0, 1.76]]}, {"site": "Pt1", "mean": 1.93, "tensor": [[2.99, 0, 0], [0, 2.99, 0], [0, 0, -0.17]]}, {"site": "Pt2", "mean": 0.29, "tensor": [[1.51, 0, 0], [0, -0.32, -0.79], [0, -0.59, -0.31]]}, {"site": "S", "mean": -0.91, "tensor": [[-1.32, 0.27, -0.05], [0.27, -1.01, 0.03], [0.09, -0.05, -0.41]]}], "infrared_active_frequencies_cm-1": [39, 88, 88, 107, 111, 141, 192, 294, 304, 322, 325, 330], "permittivity_that_each_adds": [1.7, 0.16, 0.45, 0.04, 0.09, 0.01, 0.01, 0.0, 0.02, 0.34, 0.0, 0.01], "other_optical_frequencies_cm-1": [59, 84, 124, 275, 296, 297, 322, 322, 350, 352], "highest_polar_longitudinal_frequency_cm-1": 333}, "ground_state": {"method": "r²SCAN", "program": "dft", "energy_above_hull_meV_per_atom": 0, "magnetic_order": "none"}, "notes_on_the_results": {"notes": ["The k-mesh may be coarse for the vibrations. It wasn't refined further, since a small error in their forces would change the static permittivity by under 4%.", "The least direct gap is only 1.46 eV in r²SCAN, whose gaps are usually too narrow, so the electronic permittivity and the figures that grow with it may be too large. In our tests r²SCAN's ε∞ was 7% above measurement in GaAs, but 29% in Cu₂O, whose band edge has d states.", "Of the 2.82 that the ions add to the mean permittivity, 1.70 comes from the vibration at 39 cm⁻¹ (kinetic energy 76% Rb and 19% Pt), 0.45 from that at 88 cm⁻¹ (70% Rb and 24% Pt) and 0.34 from that at 322 cm⁻¹ (78% S and 21% Pt). The polar vibrations' mean frequency, weighted by what each adds and taken over inverse squares, is 48 cm⁻¹.", "The lowest optical vibration's kinetic energy is 76% Rb and 19% Pt, and the highest one's 100% S.", "The structure's symmetry forbids piezoelectricity."]}, "run_times": {"this_property": ["r²SCAN DFPT Γ-point phonons, permittivity and Born charges with their ground state (12 atoms, 108 k-points, further k-points of its own for the field's response): 54 s on 16 vCPUs (AMD EPYC)."]}}